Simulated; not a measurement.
{"formula": "Ra2MgTeO6", "space_group": "Fm-3m", "property": "relaxed structure and formation energy", "method": {"name": "r²SCAN", "program": "dft", "known_error": "On oxides and halides in our tests, it missed measured formation enthalpies by 0.07 eV per atom and volumes by 1% on average."}, "notes": ["A learned potential took the relaxation's first steps, and DFT finished it. No distortion of lower symmetry was looked for, except any that an order of spins or orbitals brings, so the crystal may be unstable against one.", "The values with spin–orbit coupling rest on a further run, with no atom moved. All the others leave it out.", "The hull is built from a list of measured and predicted phases of these elements, in the same method. Most of those were relaxed by a learned potential and then loosely by DFT, which in a few left the potential's cell as it was.", "The formation energy is relative to bcc Ra, hcp Mg, trigonal Te and O₂ molecules.", "Our list of phases has no other structure of this formula, so none was compared.", "Nearly all the compounds of Ra from which the hull is built are copies of like elements' compounds, so a missing competing phase is likelier than usual.", "Radium has no stable isotope, so this crystal is radioactive.", "The gap in r²SCAN is typically 20 to 30% too narrow, by our tests."], "values": {"formation_energy_eV_per_atom": -2.41, "energy_above_hull_meV_per_atom": 0, "cohesive_energy_eV_per_atom": 4.81, "band_gap_eV": 2.56, "gap_is_direct": true, "least_direct_gap_eV": 2.56, "density_g_per_cm3": 8.2, "volume_Å3_per_atom": 14.18, "magnetic_order": "none", "formation_energy_with_spin_orbit_eV_per_atom": -2.401, "band_gap_with_spin_orbit_eV": 2.56, "least_direct_gap_with_spin_orbit_eV": 2.56, "dimensions_of_bonding": 3, "is_polar": false, "nearest_neighbours_Å": {"Te–O": 1.95, "Mg–O": 2.19, "Ra–O": 2.93}, "neighbours": {"Ra": "12 O at 2.93 Å [RaO₁₂ cuboctahedron]", "Mg": "6 O at 2.19 Å [MgO₆ octahedron]", "Te": "6 O at 1.95 Å [TeO₆ octahedron]", "O": "1 Te at 1.95 Å, 1 Mg at 2.19 Å and 4 Ra at 2.93 Å"}, "shortest_distances_of_other_pairs_Å": {"Ra–Mg": 3.58}, "lowest_mixture_of_other_formulas": [{"formula": "Ra3Te2O9", "space_group": "P6_3/mmc", "share_of_atoms": 0.467, "formation_energy_eV_per_atom": -2.101, "structure_is_by_analogy": true}, {"formula": "Ra3TeO6", "space_group": "P2_1/c", "share_of_atoms": 0.333, "formation_energy_eV_per_atom": -2.363, "structure_is_by_analogy": true}, {"formula": "MgO", "space_group": "Fm-3m", "share_of_atoms": 0.2, "formation_energy_eV_per_atom": -2.973, "structure_is_from": "the Materials Project"}], "energy_above_that_mixture_meV_per_atom": -47}, "structure": {"cell": {"a": 8.277}, "sites": [["Ra", "8c", 0.25, 0.25, 0.25], ["Mg", "4a", 0, 0, 0], ["Te", "4b", 0.5, 0.5, 0.5], ["O", "24e", 0.264, 0, 0]], "relaxed_in": "r²SCAN", "before_relaxation": {"source": "a guess, made by putting other elements into another crystal's structure, with its cell estimated from like compounds, by learned potentials and a fit to DFT's volumes", "space_group": "Fm-3m", "cell": {"a": 8.314}, "sites": [["Ra", "8c", 0.25, 0.25, 0.25], ["Mg", "4a", 0, 0, 0], ["Te", "4b", 0.5, 0.5, 0.5], ["O", "24e", 0.2618, 0, 0]]}}, "notes_on_the_results": {"notes": ["Through its 12 O, Ra shares faces with 6 Ra, 4 Mg and 4 Te, and corners with 12 Ra. Through its 6 O, Mg shares faces with 8 Ra, and corners with 6 Te. Through its 6 O, Te shares faces with 8 Ra, and corners with 6 Mg.", "The relaxed crystal is itself among the listed phases, one built by analogy with a form of Ba₂MgTeO₆.", "No moments survive from a start with parallel spins.", "The band gap is direct, at Γ."]}, "run_times": {"relaxation_and_ground_state": ["The learned potential PET-MAD, first guess at the structure, which DFT may not use (10 atoms): 10 s on 4 vCPUs (Intel Xeon).", "r²SCAN single point, 3 runs (10 atoms): from 5 s (4×4×4 k-mesh) to 10 s (4×4×4 k-mesh, spin-polarised) on 4 vCPUs, summing to 22 s.", "r²SCAN relaxation (10 atoms, 4×4×4 k-mesh, 6 steps): 17 s on 4 vCPUs (AMD EPYC).", "r²SCAN single point with band energies, 2 runs (10 atoms, 4×4×4 k-mesh): 5 s (bands at 2 k-points) and 9 s (bands at 32 k-points) on 4 vCPUs (Intel Xeon).", "r²SCAN+SOC single point with band energies (10 atoms, 4×4×4 k-mesh, bands at 7 k-points): 34 s on 4 vCPUs (Intel Xeon).", "Together these used 6.5 vCPU-minutes."]}}